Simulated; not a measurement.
{"formula": "Sr2YCu2GaO7", "space_group": "Ima2", "property": "surface energy and band edges", "of": {"face": "(4 1 1)", "terminations": ["Sr, with Cu2O4 (out of Cu2O5) at 0.46 Å and Y2O at 1.21 Å beneath it as cut", "O, with O (out of Cu2O5) at 0.26 Å and Sr at 0.87 Å beneath it as cut"]}, "method": {"name": "r²SCAN on a slab, with HSE06 for the band edges that are marked so", "program": "dft", "known_error": "Magnets with a gap are untested, and on ten faces of other crystals ionisation energies were on average 0.8 eV too low in r²SCAN and 0.4 eV off in HSE06, and up to 1.7 and 1.1 too low."}, "notes": ["The slab was started in the crystal's magnetic order, and no other was tried at the face.", "The band edges given are the crystal's own.", "The surface stress is rough: in our test on one face of a metal, it went from 0.8 to 1.9 N/m with the mesh and the thickness.", "The moments are sizes, for each element's outermost atoms, however deep those lie. Each is within a sphere whose radius is about 0.4 of its atom's shortest bond, so a change in that bond at the face changes the value by that alone.", "The cut isn't flat, but goes round some atoms.", "The cut breaks 18.0 Sr–O (2.46 to 3.10 Å), 5.7 Cu–O (1.92 to 2.41 Å), 3.8 Y–O (2.36 to 2.43 Å) and 0.9 Ga–O (1.89 Å) bonds per nm², for the two new faces together.", "The slab's two sides differ, so its energy and stress are their means, and any pair of numbers is in the order of the terminations.", "The slab's atoms weren't shaken in DFT, so any distortion that orders the orbitals at the face may have been missed. In our tests with a U on six faces whose ions have a choice of orbitals, shaking lowered two surface energies, by 12 and 23%.", "The slab is bare and stoichiometric. A learned potential (PET-OMat) chose its cut and starting positions, from which r²SCAN relaxed it, with its middle held. A reconstruction may have been missed.", "The remaining notes are on the crystal's structure and ground state.", "r²SCAN can choose the wrong magnetic order, or give one to a crystal that really has none."], "caution": "Some of these results are doubtful; see the notes after them.", "structure": {"cell": {"a": 22.901, "b": 5.462, "c": 5.369}, "sites": [["Sr", "8c", 0.1508, 0.0151, 0], ["Y", "4a", 0, 0, 0.0025], ["Cu", "8c", 0.0713, 0.5007, 0.0029], ["Ga", "4b", 0.25, 0.5699, 0.96], ["O", "4b", 0.25, 0.617, 0.6096], ["O", "8c", 0.062, 0.2466, 0.2497], ["O", "8c", 0.0644, 0.7474, 0.2556], ["O", "8c", 0.176, 0.0416, 0.5241]], "relaxed_in": "r²SCAN", "starting_structure": "a calculated one from the Materials Project", "slab": {"atoms": 156, "thickness_A": 19.1, "surface_cell": {"a": 7.66, "b": 14.26, "gamma": 75.0}}}, "values": {"mean_surface_energy_J_per_m2": 1.12, "ionisation_energy_eV": [4.53, 4.48], "electron_affinity_eV": [4.06, 4.02], "ionisation_energy_hse06_eV": [5.75, 5.16], "electron_affinity_hse06_eV": [2.97, 2.38], "work_function_eV": [4.36, 4.32], "mean_tensile_surface_stress_averaged_over_directions_N_per_m": 1.3, "outer_atoms_move_out_from_slab_middle_A": [{"Sr": -0.34}, {"O": -0.47}], "moment_within_spheres_of_topmost_atoms_μB": [{"Cu": 0.44}, {"Cu": 0.41}], "their_moment_within_spheres_in_the_crystal_μB": [{"Cu": 0.5}, {"Cu": 0.5}]}, "ground_state": {"method": "r²SCAN", "program": "dft", "energy_above_hull_meV_per_atom": 0, "magnetic_order": "antiferromagnetic"}, "notes_on_the_results": {"notes": ["The slab has next to no gap. That may be because its faces have states of their own or charge passes between them, but also because its d or f electrons have filled other orbitals than in the crystal, so all its values are doubtful.", "HSE06 was run on a mesh that is coarse for a slab with no gap, so its band edges are less sure.", "HSE06 changes the step in potential across the face by 0.5 eV, far more than usual, so its band edges are less sure.", "The remaining notes are on the crystal's structure and ground state.", "Without a U, the gap in r²SCAN of a compound with moments on an open d shell can be several times too narrow."]}, "run_times": {"this_property": ["The learned potential PET-OMat, first guess at the structure, which DFT may not use (26 atoms): 9 s on 4 vCPUs (AMD EPYC).", "The learned potential PET-OMat, screening and relaxations of candidate slabs, 7 runs: from 68 s (at most 96 atoms, 1 face) to 9.8 min (at most 200 atoms, 8 faces) on 16 vCPUs, summing to 21 min.", "r²SCAN single point, 30 runs (spin-polarised): from 28 s (26 atoms, 108 k-points) to 24 min (104 atoms, 32 k-points, cell with vacuum) on 16 vCPUs, summing to 3.2 h.", "r²SCAN single point, 7 runs (spin-polarised, cell with vacuum): from 14 min to 50 min (both of those: 130 atoms, 40 k-points) on 32 vCPUs (Intel Xeon), summing to 3.1 h.", "r²SCAN relaxation in a fixed cell, 6 runs (spin-polarised, cell with vacuum): from 2.3 min (78 atoms, 10 k-points, 7 steps) to 12 min (104 atoms, 15 k-points, 5 steps) on 16 vCPUs, summing to 41 min.", "r²SCAN relaxation in a fixed cell, 3 runs (spin-polarised, cell with vacuum): from 18 min (130 atoms, 21 k-points, 6 steps) to 26 min (156 atoms, 15 k-points, 5 steps) on 32 vCPUs (Intel Xeon), summing to 63 min.", "HSE06 single point with band energies (26 atoms, 25 k-points, bands at 5 k-points, spin-polarised): 88 s on 16 vCPUs (AMD EPYC).", "r²SCAN single point with band energies (26 atoms, 25 k-points, bands at 1 k-point, spin-polarised): 47 s on 4 vCPUs (Intel Xeon).", "r²SCAN single point with band energies (156 atoms, 32 k-points, bands at 17 k-points, spin-polarised, cell with vacuum): 38 min on 32 vCPUs (Intel Xeon).", "r²SCAN single point with band energies (26 atoms, 64 k-points, bands at 1 k-point, spin-polarised): 16 s on 16 vCPUs (AMD EPYC).", "HSE06 single point, 2 runs (78 atoms, 8 k-points, spin-polarised, cell with vacuum): 20 to 22 min each on 16 vCPUs (AMD EPYC).", "HSE06 single point (104 atoms, 6 k-points, spin-polarised, cell with vacuum): 22 min on 32 vCPUs (Intel Xeon).", "Together these used 242 vCPU-hours.", "These runs were for 8 cuts of its faces together."]}}